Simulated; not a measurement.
{"formula": "PdNTe", "space_group": "P2_1/c", "property": "plasma frequency and Fermi velocity", "method": {"name": "r²SCAN+rVV10", "program": "The DFT code and BoltzTraP2 26.3.1", "known_error": "In our tests on 28 metals, its plasma frequencies missed the measured ones by 13% in the median and were mostly too high, most of all in the magnets Fe and FeSn, at 1.7 and 2.6 times the measured."}, "notes": ["The sums over the Fermi surface are at 300 K, without spin–orbit coupling. The plasma frequency is Drude's, unscreened. All electrons are taken to have one mean free path λ, which isn't calculated. Correlations that make electrons heavier are left out."], "caution": "Some of these results are doubtful; see the notes after them.", "structure": {"cell": {"a": 11.08, "b": 3.669, "c": 6.621, "beta": 97.2}, "sites": [["Pd", "4e", 0.072, 0.2498, 0.3901], ["N", "4e", 0.4696, 0.0939, 0.4539], ["Te", "4e", 0.1825, 0.7501, 0.1632]], "relaxed_in": "r²SCAN+rVV10", "starting_structure": "a calculated one from the Alexandria database"}, "values": {"plasma_frequency_eV": 2.71, "rms_fermi_velocity_1e5_m_per_s": 5.0, "resistivity_times_mean_free_path_1e-16_ohm_m2": 40.1, "lowest_plasma_frequency_eV": 0.13, "highest_plasma_frequency_eV": 3.5, "resistivity_times_mean_free_path_along_best_axis_1e-16_ohm_m2": 23.2, "resistivity_times_mean_free_path_along_worst_axis_1e-16_ohm_m2": null}, "ground_state": {"method": "r²SCAN+rVV10", "program": "dft", "energy_above_hull_meV_per_atom": 97, "magnetic_order": "none"}, "notes_on_the_results": {"notes": ["The plasma frequency is 3.50 eV along c, 3.12 along b and 0.13 normal to the bc plane, with a root mean square of 2.71. On their own k-mesh, these sums have 0.25 states per eV and atom at the Fermi level.", "The resistivity times λ is 23.2 × 10⁻¹⁶ Ω m² along c, 31.5 along b and 11000 normal to the bc plane, with a harmonic mean of 40.1. A product of over 999 isn't given as a value, since it is only rough, and the k-mesh's noise can make it far too low.", "These figures aren't quite converged: between the two densest k-meshes that were used, the lowest, the middle and the highest plasma frequency differ by 0.02, 0.01 and 0.26 eV, and their root mean square by 4%.", "A plasma frequency under 0.2 eV may be mostly the k-mesh's noise.", "A check of the slopes at some points suggests that the interpolation makes the plasma frequency about 5% too low."]}, "run_times": {"this_property": ["r²SCAN+rVV10 single point with band energies, 23 runs (12 atoms, 180 k-points): from 15 s (bands at 83 k-points) to 58 s (bands at 1,098 k-points) on 16 vCPUs, summing to 14 min.", "BoltzTraP2, band interpolation and Boltzmann transport, 4 runs (12 atoms, 6 bands): from 3 s (83 irreducible k-points) to 13 s (1,620 irreducible k-points) on 4 vCPUs (AMD EPYC), summing to 28 s.", "BoltzTraP2, band interpolation and Boltzmann transport, 2 runs (12 atoms, 6 bands): 58 s (4,394 irreducible k-points) and 8.2 min (12,738 irreducible k-points) on 32 vCPUs.", "Together these used 8.7 vCPU-hours."]}}